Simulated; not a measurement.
{"formula": "C2H9Cl2N5", "space_group": "P2_1/c", "property": "effective masses", "method": {"name": "r²SCAN+rVV10 without spin–orbit coupling or phonons, as the bare bands' conductivity masses, averaged over each edge's carriers at 300 K", "program": "The DFT code and BoltzTraP2 26.3.1"}, "notes": ["A carrier's mass is the harmonic mean over directions.", "The distance to the next band is the least at one k-point, among the states within 0.1 eV of the edge.", "A density-of-states mass gives the effective density of states at 300 K, and can lie under the conductivity mass where a band isn't parabolic.", "Values are capped at 50 mₑ. A heavier mass is only rough, and the interpolation's noise can make it far too light.", "The remaining notes are on the crystal's structure and ground state.", "In a crystal of molecules, the gap in r²SCAN+rVV10 was typically 35 to 45% narrower than by G₀W₀ in our tests."], "values": {"electron_mass_mₑ": 3.0, "electron_masses_by_direction_mₑ": {"at 3° from a": 2.2, "along b": 2.8, "at 3° from the normal to the ab plane": 6.0}, "electron_density_of_states_mass_mₑ": 3.2, "effective_density_of_conduction_states_at_300_K_per_cm3": 1.5e+20, "conduction_bottom_at": "Γ", "distance_to_the_next_conduction_band_eV": 0.0, "hole_mass_mₑ": 27, "hole_masses_by_direction_mₑ": {"at 2° from the normal to the ab plane": 12, "at 2° from a": 42, "along b": "over 50"}, "hole_density_of_states_mass_mₑ": 18, "effective_density_of_valence_states_at_300_K_per_cm3": 1.9e+21, "valence_top_at": "Γ", "distance_to_the_next_valence_band_eV": 0.0}, "structure": {"cell": {"a": 6.317, "b": 16.903, "c": 6.488, "beta": 96.33}, "sites": [["C", "4e", 0.0527, 0.0935, 0.1838], ["C", "4e", 0.3575, 0.1831, 0.2565], ["H", "4e", 0.0419, 0.5152, 0.8057], ["H", "4e", 0.0557, 0.2129, 0.1371], ["H", "4e", 0.1435, 0.6219, 0.5748], ["H", "4e", 0.2171, 0.0488, 0.4511], ["H", "4e", 0.2182, 0.5381, 0.4336], ["H", "4e", 0.2902, 0.1983, 0.759], ["H", "4e", 0.3566, 0.6443, 0.1186], ["H", "4e", 0.4837, 0.0708, 0.2544], ["H", "4e", 0.4435, 0.7231, 0.7074], ["N", "4e", 0.1199, 0.0374, 0.3167], ["N", "4e", 0.1165, 0.5843, 0.4515], ["N", "4e", 0.1535, 0.1651, 0.1809], ["N", "4e", 0.4026, 0.241, 0.7891], ["N", "4e", 0.5054, 0.1289, 0.293], ["Cl", "4e", 0.1224, 0.6849, 0.8713], ["Cl", "4e", 0.3714, 0.0542, 0.7683]], "relaxed_in": "r²SCAN+rVV10", "starting_structure": "a measured one from the Crystallography Open Database"}, "ground_state": {"method": "r²SCAN+rVV10", "program": "dft", "energy_above_hull_meV_per_atom": 47, "magnetic_order": "none"}, "notes_on_the_results": {"notes": ["Holes, whose edge lies at Γ: 12.3 mₑ at 2° from the normal to the ab plane, 42.2 at 2° from a and 130 along b, with a harmonic mean of 26.5. Their density-of-states mass, with all bands and valleys, is 17.6 mₑ. Two bands meet at the edge, to within 5 meV."], "on_the_method": {"known_error": "We have no test on crystals of molecules or on bands as narrow as its electrons' and holes', whose masses depend strongly on the functional, and whose real carriers often hop as small polarons."}}, "run_times": {"this_property": ["r²SCAN+rVV10 single point with band energies, 7 runs (72 atoms, 16 k-points): from 13 s (bands at 1 k-point) to 2.0 min (bands at 320 k-points) on 16 vCPUs (Intel Xeon), summing to 7.3 min.", "BoltzTraP2, band interpolation and Boltzmann transport (72 atoms, 16 bands, 528 irreducible k-points): 15 s on 4 vCPUs (AMD EPYC).", "Together these used 2.0 vCPU-hours."]}}